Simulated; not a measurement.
{"formula": "CeAc2N3", "space_group": "Cmc2_1", "property": "refractive index and optical absorption", "method": {"name": "r²SCAN by independent particles, moved to HSE06's gap, without excitons, local fields, phonons or spin–orbit coupling", "program": "dft", "known_error": "We have no test on magnets, and in our tests on 54 other crystals with direct gaps over 1.2 eV, it missed the refractive index measured below the gap by 3% on average."}, "notes": ["Spin–orbit coupling, which is left out, splits a partly filled f shell, and may change the gap and this spectrum markedly.", "The onsets share the error of HSE06's gap. We have no test on such magnets, and in our tests on 44 magnetic insulators of 3d metals HSE06 missed the measured gap by 0.7 eV on average.", "Coordinates of k are in the reciprocal axes of the conventional cell.", "The remaining notes are on the crystal's structure and ground state.", "r²SCAN leaves the 4f electron of trivalent Ce at the Fermi level, which can make an insulator a metal. A partly filled 4f shell has several states in r²SCAN, and a calculation can end in one that is up to 0.1 eV per atom above the lowest.", "Beside the open 4f shell of trivalent Ce, Eu or Yb, the gap in r²SCAN usually opens at the 4f levels, and was 4 to 8 times too narrow in our tests on five oxides.", "r²SCAN can choose the wrong magnetic order, or give one to a crystal that really has none."], "caution": "Some of these results are doubtful; see the notes after them.", "values": {"refractive_index_at_long_wavelengths": 2.83, "electronic_permittivity": 8.01, "refractive_index_at_589_nm": 2.03, "refractive_index_at_589_nm_by_polarisation": {"along a": 2.08, "along b": 1.98, "along c": 2.06}, "birefringence_at_long_wavelengths": 0.011, "birefringence_at_589_nm": 0.107, "abbe_number": null, "onset_of_direct_absorption_at_1_per_μm_eV": 1.19, "onset_above_band_gap_eV": 0.12, "onset_of_direct_absorption_at_10_per_μm_eV": 1.5, "direct_absorption_at_589_nm_per_μm": 15, "efficiency_of_an_ideal_solar_cell_0.5_μm_thick_by_direct_absorption_percent": 28.5}, "structure": {"cell": {"a": 12.521, "b": 7.184, "c": 6.226}, "sites": [["Ce", "4a", 0, 0.1637, 0], ["Ac", "8b", 0.1636, 0.3284, 0.5009], ["N", "4a", 0, 0.1463, 0.6241], ["N", "8b", 0.1586, 0.3257, 0.0873]], "relaxed_in": "r²SCAN", "starting_structure": "a calculated one from the Alexandria database"}, "ground_state": {"method": "r²SCAN", "program": "dft", "energy_above_hull_meV_per_atom": 47, "magnetic_order": "antiferromagnetic", "kind_of_order_is_decided_in_this_method": false}, "notes_on_the_results": {"notes": ["Every transition is moved up by 0.81 eV, which makes the least direct gap 1.18 eV, as in HSE06. The band gap in HSE06 is 1.07 eV, and without phonons nothing is absorbed between the two.", "The transition across r²SCAN's least direct gap, at a point near k = (1, 0.31, 0.04), is weak: its Kane energy 2|p|²/m is 0.04 eV, as a mean over polarisations (0.00 along a, 0.02 along b and 0.09 along c). No transition at that point up to 3.0 eV higher has a mean Kane energy of 1 eV.", "Some polarisation reaches 1 per μm at 1.18 eV, and at 1.36 eV all of them do, a spread of 0.18 eV. By axis, it is first reached at 1.36 eV along a, 1.20 eV along b and 1.18 eV along c.", "Up to 8 eV, the mean ε₂, smoothed by 0.1 eV, has peaks of 9.1 at 1.6 eV and 10 at 5.0 eV.", "Light of 589 nm lies above the direct gap, so the index there is the real part of a complex one, which we haven't tested and which can change fast with the wavelength. The mean index rises by 0.0243 from 656 to 486 nm, for an Abbe number of 42.5, which doesn't count, since the crystal absorbs at or near those wavelengths.", "Sunlight (AM1.5G) offers 45.0 mA/cm² above the band gap of 1.07 eV, of which a film 500 nm thick on a mirror, with no reflection at its front, absorbs 40.1 by direct transitions. With only the radiative loss of a perfect absorber with that gap, a film's efficiency would be 28.5%. That is as uncertain as the absorption near the edge.", "The shift exceeds the gap that it corrects, so the strength of the absorption near the edge is uncertain. Where that absorption is strong, the index is uncertain too, even at long wavelengths. In a magnet one shift for all transitions is crude, and those within an ion's own shell, which colour many such crystals, are missing. r²SCAN misplaces the f levels of Ce, so the transitions from or to them are unreliable.", "The remaining notes are on the crystal's structure and ground state.", "The magnetic order is undecided, since the states that were compared may fill their orbitals differently."]}, "run_times": {"this_property": ["HSE06 single point with band energies (12 atoms, 36 k-points, bands at 8 k-points, spin-polarised): 21 min on 32 vCPUs (Intel Xeon).", "r²SCAN single point with independent-particle optics, 2 runs (12 atoms, 144 k-points, spin-polarised): 1.7 min (1 k-point for the optics, 88 empty bands) and 45 min (125 empty bands, k·p interpolation between the k-points) on 16 vCPUs (Intel Xeon).", "Together these used 24 vCPU-hours."]}}